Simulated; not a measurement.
{"formula": "NiAgAu", "space_group": "P4/nmm", "property": "Bader charges", "method": {"name": "r²SCAN, with Bader's analysis of the density", "program": "our DFT code", "known_error": "In our tests on over 100 crystals, our DFT code's and VASP's mean charges of an element differed by 0.01 e in the median, and by about 0.3 e at most, in perchlorates, where our DFT code's match a calculation with all the electrons."}, "notes": ["A Bader charge is not an oxidation state: in a salt it's usually smaller, and in an alloy it also counts how the atoms share the space.", "Our own script averages the atoms' charges, and gives any maximum of the density on a bond between two like atoms of a non-metal or metalloid to those atoms.", "Electrons between the atoms, as in an electride, count as an atom's unless the density has a maximum there.", "The values leave out spin–orbit coupling.", "The remaining notes are on the crystal's structure and ground state.", "r²SCAN can give a metal moments that are too large, or that the real one lacks, and can choose the wrong order."], "caution": "The crystal's structure or ground state is in some doubt; see the notes after the results.", "values": {"mean_charges_e": {"Ni": 0.19, "Ag": 0.11, "Au": -0.29}, "mean_basin_volumes_Å3": {"Ni": 10.8, "Ag": 16.5, "Au": 18.1}}, "structure": {"origin_choice": 2, "cell": {"a": 2.879, "c": 10.936}, "sites": [["Ni", "2c", 0.25, 0.25, 0.057], ["Ag", "2c", 0.25, 0.25, 0.4054], ["Au", "2c", 0.25, 0.25, 0.7862]], "relaxed_in": "r²SCAN", "starting_structure": "a calculated one from the Alexandria database"}, "ground_state": {"method": "r²SCAN", "program": "our DFT code", "energy_above_hull_meV_per_atom": 91, "magnetic_order": "ferromagnetic", "kind_of_order_is_decided_in_this_method": false}, "notes_on_the_results": {"notes": ["The remaining notes are on the crystal's structure and ground state.", "The magnetic order is undecided, since the lowest states are too close to rank with confidence."]}, "run_times": {"this_property": ["Our DFT code, r²SCAN single point with Bader charges (6 atoms, 1,152 k-points, spin-polarised): 2.0 min on 4 vCPUs (Intel Xeon)."]}}